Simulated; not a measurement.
{"formula": "CmTc2O8", "space_group": "Fm-3m", "property": "band gap", "method": {"name": "HSE06, without phonons or spin–orbit coupling", "program": "dft", "known_error": "In our tests HSE06 left no gap in two magnets that are measured to have one of about 1 eV or more."}, "notes": ["The calculation keeps the crystal's symmetry, so it could miss a gap that needs orbitals or charges to order, or atoms to pair.", "Spin–orbit coupling, which is left out, can open a gap in a partly filled 4d or 5d shell.", "The remaining notes are on the crystal's structure and ground state.", "Nearly all the compounds of Cm from which the hull is built are copies of like elements' compounds, so a missing competing phase is likelier than usual.", "Without a U, r²SCAN can turn an insulating oxide or halide with moments into a metal.", "r²SCAN can choose the wrong magnetic order in a metal."], "caution": "Some of these results are doubtful; see the notes after them.", "structure": {"cell": {"a": 9.589}, "sites": [["Cm", "4a", 0, 0, 0], ["Tc", "8c", 0.25, 0.25, 0.25], ["O", "32f", 0.1458, 0.1458, 0.1458]], "relaxed_in": "r²SCAN", "starting_structure": "a guess, made by putting other elements into another crystal's structure, with its cell estimated from like compounds, by learned potentials and a fit to DFT's volumes"}, "values": {"band_gap_eV": 0.0}, "ground_state": {"method": "r²SCAN", "program": "dft", "energy_above_hull_meV_per_atom": 0, "band_gap_eV": 0.0, "band_gap_with_spin_orbit_eV": 0.0, "magnetic_order": "ferromagnetic"}, "notes_on_the_results": {"notes": ["It isn't counted as a half-metal in HSE06: the majority spin has a gap of 3.53 eV, but the Fermi level lies at or beyond its upper edge.", "HSE06's state is the lower of two that were found with the d or f orbitals filled differently, by 7 meV per atom.", "The remaining notes are on the crystal's structure and ground state.", "The ground state's Fermi level lies about 0.5 eV above a gap of about 1.9 eV, with 1 electron between them for every 11 atoms."]}, "run_times": {"this_property": ["HSE06 single point with band energies, 2 runs (11 atoms, 4×4×4 k-mesh, bands at 1 k-point, spin-polarised): 63 s to 3.0 min each on 16 vCPUs (Intel Xeon).", "PBEsol+U single point, 7 runs (11 atoms, 16 k-points, spin-polarised): 7 to 51 s each on 4 vCPUs (Intel Xeon), summing to 2.7 min.", "PBEsol+U search for the lowest filling of the orbitals (11 atoms, 16 k-points, spin-polarised, light settings): 1.9 min on 4 vCPUs (Intel Xeon).", "Together these used 84 vCPU-minutes."]}}